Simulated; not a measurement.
{"formula": "CrFeIr2", "space_group": "P4/mmm", "property": "optical response and colour of a metal", "method": {"name": "r²SCAN", "program": "dft", "known_error": "In our tests on 21 metals, its reflectance near 633 nm missed the measured one by 4 percentage points in the median, but by 19 to 28 in copper, TiN and AuAl₂, and in an earlier test by 38 in VN."}, "notes": ["The spectrum is that of independent particles, without local fields or spin–orbit coupling. The free electrons' damping isn't calculated, but taken as 0.1 eV. The transitions between bands are smeared by 0.1 eV, and their lifetimes, which would smooth peaks and dips, are left out.", "A reflectance is a flat surface's at normal incidence, and the colour is that of its mirror reflection in daylight. They and ε are means over polarisations. The film is free-standing and has that mean ε, and the sunlight is AM1.5G. The sphere is far smaller than the wavelength, and a value for a range is a mean over photon energy. The dip is the lowest clear local minimum from 390 to 750 nm, and its place is only rough.", "These are the figures of the magnetic order that is given, and can change much with that order. The plasma energy and colour can be far off if the moments are false.", "The lowest plasmon is taken as the first energy at which ε₁ rises through zero with an ε₂ under 2, or under 5 if that zero is sharp.", "The remaining notes are on the crystal's structure and ground state.", "r²SCAN can give a metal moments that are too large, or that the real one lacks, and can choose the wrong order."], "values": {"unscreened_plasma_energy_of_free_electrons_eV": 4.29, "least_unscreened_plasma_energy_over_polarisations_eV": 3.86, "polarisation_of_plasmon_and_onset": "across c", "lowest_plasmon_eV": null, "interband_onset_eV": null, "reflectance_percent": {"450 nm": 62, "550 nm": 66, "633 nm": 67, "650 nm": 66}, "permittivity_at_633_nm": {"ε1": -0.02, "ε2": 48}, "dip_in_reflectance": {"wavelength_nm": 440, "reflectance_percent": 62}, "interband_ε2": {"0.5 eV": 45, "0.75 eV": 40, "1 eV": 43, "1.25 eV": 43, "1.5 eV": 52, "2 eV": 46, "3 eV": 32, "5 eV": 7.9}, "plasmonic_quality_−ε1/ε2_at_633_nm": 0.0, "colour_CIELAB": {"L*": 85, "a*": 0, "b*": 2, "C*": 2}, "sunlight_absorbed_by_an_opaque_piece_percent": 35, "daylight_through_a_10_nm_film_percent": 9, "width_of_hyperbolic_range_eV": 0.0, "absorption_of_a_small_sphere_in_water_um2_per_um3": {"400 to 700 nm": 7.4, "700 to 1350 nm": 2.4}, "mean_interband_ε2_from_800_to_2500_nm": 44}, "structure": {"cell": {"a": 2.73, "c": 7.193}, "sites": [["Cr", "1a", 0, 0, 0], ["Fe", "1b", 0, 0, 0.5], ["Ir", "2h", 0.5, 0.5, 0.2575]], "relaxed_in": "r²SCAN", "starting_structure": "a calculated one from the Alexandria database"}, "ground_state": {"method": "r²SCAN", "program": "dft", "energy_above_hull_meV_per_atom": 0, "magnetic_order": "antiferromagnetic"}, "notes_on_the_results": {"notes": ["The free electrons' plasma energy is 4.29 eV (4.5 across c and 3.9 along c). The plasmon is given for light polarised across c, where the crystal conducts best. That polarisation's ε₁ first rises through zero at 0.67 eV, but with an ε₂ of 43 that is too damped to count as a plasmon. That polarisation has no plasmon up to 24 eV.", "Up to 8 eV, the mean ε₂ of the transitions between bands has a local peak of 53 at 1.6 eV. For light polarised across c, the ε₂ of the transitions between bands is already over 1 at 0.3 eV, the lowest energy that is looked at, so no onset is given.", "At 633 nm, by axis, ε is −1.2 + 47i across c and 2.4 + 48i along c.", "The absorption of a small sphere of it in water has no strong, clear peak between 0.5 and 5 eV, but rises to 59 μm² per μm³ by 5 eV. The sphere's plasmon needs ε₁ near −3.5 and a small ε₂.", "From 1.93 eV to 2.25 eV, ε₁ is negative for one polarisation and positive for another, and that is the widest of several such stretches. But to count as hyperbolic it has to be larger in size than ε₂ in both, and no such range is 0.05 eV wide. Within that stretch it comes nearest at 1.98 eV, where ε is −1.9 + 46i across c and 1.9 + 47i along c."]}, "run_times": {"this_property": ["r²SCAN single point with independent-particle optics (8 atoms, 810 k-points, 405-point k-mesh for the optics, 140 bands, k·p interpolation between the k-points, spin-polarised): 5.3 min on 4 vCPUs (Intel Xeon)."]}}